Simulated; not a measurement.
{"formula": "Cu2GeS3", "space_group": "Cc", "property": "the band gap in LAK, TASK, mTASK or HLE17, semilocal stand-ins for a hybrid", "method": {"name": "a meta-GGA made for gaps, starting from the crystal as relaxed in r²SCAN", "program": "VASP 6.6.1", "settings": {"functional": "mTASK"}, "run_in": "mTASK", "in_general": "Each meta-GGA is self-consistent on the ground state's structure and magnetic order, without spin–orbit coupling. In our tests against measured gaps, mean errors for s–p semiconductors and wide-gap insulators were: TASK +0.1 and −0.5 eV, mTASK +0.4 and +0.5, LAK −0.2 and −2.4, HLE17 −0.3 and −1.7, and r²SCAN −0.6 and −2.5. All were low for oxides with empty d shells, and TASK averaged −0.7 in oxides and fluorides. VASP gives the levels, and our own scripts find the band edges. Any check in GPAW calls Libxc through a wrapper of our own for LAK and HLE17, and makes some of its PAW files afresh."}, "structure": {"cell": {"a": 6.423, "b": 11.211, "c": 6.443, "beta": 109.05}, "sites": [["Cu", "4a", 0, 0.0848, 0], ["Cu", "4a", 0.0043, 0.2521, 0.4993], ["Ge", "4a", 0.02, 0.4126, 0.0186], ["S", "4a", 0.3796, 0.0824, 0.1328], ["S", "4a", 0.3807, 0.2471, 0.6259], ["S", "4a", 0.384, 0.4155, 0.1243]], "relaxed_in": "r²SCAN", "starting_structure": "a calculated one from the Materials Project"}, "values": {"band_gap_in_mTASK_in_eV": 0.8, "excess_of_the_least_direct_gap_over_the_band_gap_in_mTASK_in_eV": 0}, "notes_on_the_results": {"notes": ["Band gap in mTASK, by VASP, on the structure that r²SCAN gave: 0.80 eV, direct, at Γ.", "Band gap in r²SCAN itself, by our DFT code in the ground state: 0.43 eV, direct, at Γ."]}, "run_times": {"this_calculation": ["VASP, mTASK ground state and band-edge search (12 atoms, 100 k-points): 15 min on 16 vCPUs (AMD EPYC)."]}}